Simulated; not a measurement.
{"material": "amorphous Ge₀.₆Sc₀.₄O₁.₈ on GaN", "family": "amorphous insulators on GaN and silicon carbide", "design": {"channel": "GaN", "host": "Ge", "guest": "Sc", "share": 0.4, "nitrogen": 0}, "what": "one periodic stack of amorphous Ge₀.₆Sc₀.₄O₁.₈ and GaN(0001), with two interfaces", "formula": "Ga120Sc16Ge24H18N120O81", "method": "Quenched from the melt with the learned potential PET-MAD, and partly relaxed in r²SCAN with the channel's inner planes held. The barriers use this stack's line-up, HSE06 edges for the channel, and dielectric-dependent PBE0 edges for the vibrating glass. The channel is two mirrored halves, whose backs are capped with hydrogen and face each other across a gap.", "check_against_measurements": {"summary": "Barriers for holes were compared with 18 photoemission values from three groups, mostly of simple oxides on GaN. A change of insulator within one group's values was 0.63 eV off, against 1.03 eV for predicting no change, but among the metal oxides alone it was hardly better than predicting no change. Barriers for electrons failed the same check (1.6 eV off, no better than no change), and oxynitrides, the interface's own dipole and the other properties are unchecked.", "properties": {"barrier for holes": {"bar": "missed, with an error in a change of 0.63 eV, where 0.5 was allowed and predicting no change gives 1.03", "least_change_taken_as_resolved": "0.65 eV"}}, "failed": {"barrier for electrons": "an error in a change of 1.63 eV, against a bar of 0.50 and 1.60 for predicting no change"}}, "known_limit": "Against 12 measured cases on GaN and SiC, ten of this method's conduction edges were within about 0.8 eV, as often high as low. MgO's was about 3 eV too low, and that of an oxide of Al and Ti 1.5 eV too high. So a change in the barrier for electrons between insulators was no better than predicting none.", "caveats": ["By our own rule, a cell is partly crystallised if its cations' strongest Bragg peak is over half a perfect crystal's. Glassy ones have 0.15 to 0.4 of it, and some lie between.", "The hybrid's gaps of these glasses can miss those of real films by about 2 eV either way. Silica's is 9.9 eV against a measured 8.9 (Afanas'ev and Stesmans, 2000), and MgO's barriers on GaN are 2.3 eV for holes and 0.1 for electrons, against a measured 1.2 and 2.8 (Supardan and colleagues, 2019)."], "quench_ps": 14.4, "partly_crystallised": false, "strongest_bragg_peak_of_the_cations": 0.218, "barriers_ev": {"electrons": 2.15, "holes": 0.802}, "r2scan_gap_at_one_k_point_ev": 2.078, "largest_force_left_ev_angstrom": 0.058, "structure_from_learned_potential": {"lattice_angstrom": [[9.567, 5.524, 0.0], [-9.567, 5.524, 0.0], [0.0, 0.0, 46.166]], "sites_fractional": [["Ga", 0.0016, 0.5045, 0.6044], ["Ga", 0.1661, 0.8302, 0.6064], ["Ga", 0.9941, 0.9935, 0.61], ["Ga", 0.1597, 0.3313, 0.6076], ["Ga", 0.3317, 0.6664, 0.6066], ["Ga", 0.3362, 0.1702, 0.6082], ["Ga", 0.4982, 0.4964, 0.6072], ["Ga", 0.6637, 0.829, 0.608], ["Ga", 0.5027, 0.9997, 0.6081], ["Ga", 0.664, 0.3359, 0.6081], ["Ga", 0.8325, 0.6668, 0.6068], ["Ga", 0.836, 0.1708, 0.607], ["N", 0.1686, 0.6677, 0.5919], ["N", 0.3347, 0.0011, 0.5947], ["N", 0.1632, 0.1635, 0.5962], ["N", 0.3307, 0.4974, 0.5942], ["N", 0.5, 0.8327, 0.594], ["N", 0.4996, 0.333, 0.5929], ["N", 0.6635, 0.6638, 0.5935], ["N", 0.8306, 0.9997, 0.5948], ["N", 0.6667, 0.1692, 0.5945], ["N", 0.831, 0.4992, 0.5937], ["N", 0.0005, 0.8328, 0.5937], ["N", 0.9991, 0.3354, 0.5923], ["Ga", 0.1674, 0.6672, 0.5504], ["Ga", 0.3339, 0.0005, 0.5519], ["Ga", 0.166, 0.1657, 0.5525], ["Ga", 0.333, 0.4995, 0.5517], ["Ga", 0.5004, 0.8335, 0.5516], ["Ga", 0.5001, 0.3332, 0.5512], ["Ga", 0.666, 0.6662, 0.5514], ["Ga", 0.8331, 0.9998, 0.552], ["Ga", 0.6666, 0.1672, 0.5518], ["Ga", 0.8323, 0.4996, 0.5512], ["Ga", 0.0002, 0.8337, 0.5515], ["Ga", 0.0, 0.3333, 0.5507], ["N", 0.0, 0.5, 0.5376], ["N", 0.1667, 0.8333, 0.5376], ["N", 0.0, 0.0, 0.5376], ["N", 0.1667, 0.3333, 0.5376], ["N", 0.3333, 0.6667, 0.5376], ["N", 0.3333, 0.1667, 0.5376], ["N", 0.5, 0.5, 0.5376], ["N", 0.6667, 0.8333, 0.5376], ["N", 0.5, 0.0, 0.5376], ["N", 0.6667, 0.3333, 0.5376], ["N", 0.8333, 0.6667, 0.5376], ["N", 0.8333, 0.1667, 0.5376], ["Ga", 0.0, 0.5, 0.4952], ["Ga", 0.1667, 0.8333, 0.4952], ["Ga", 0.0, 0.0, 0.4952], ["Ga", 0.1667, 0.3333, 0.4952], ["Ga", 0.3333, 0.6667, 0.4952], ["Ga", 0.3333, 0.1667, 0.4952], ["Ga", 0.5, 0.5, 0.4952], ["Ga", 0.6667, 0.8333, 0.4952], ["Ga", 0.5, 0.0, 0.4952], ["Ga", 0.6667, 0.3333, 0.4952], ["Ga", 0.8333, 0.6667, 0.4952], ["Ga", 0.8333, 0.1667, 0.4952], ["N", 0.1667, 0.6667, 0.4814], ["N", 0.3333, 1.0, 0.4814], ["N", 0.1667, 0.1667, 0.4814], ["N", 0.3333, 0.5, 0.4814], ["N", 0.5, 0.8333, 0.4814], ["N", 0.5, 0.3333, 0.4814], ["N", 0.6667, 0.6667, 0.4814], ["N", 0.8333, 1.0, 0.4814], ["N", 0.6667, 0.1667, 0.4814], ["N", 0.8333, 0.5, 0.4814], ["N", 0.0, 0.8333, 0.4814], ["N", 1.0, 0.3333, 0.4814], ["Ga", 0.1667, 0.6667, 0.439], ["Ga", 0.3333, 1.0, 0.439], ["Ga", 0.1667, 0.1667, 0.439], ["Ga", 0.3333, 0.5, 0.439], ["Ga", 0.5, 0.8333, 0.439], ["Ga", 0.5, 0.3333, 0.439], ["Ga", 0.6667, 0.6667, 0.439], ["Ga", 0.8333, 1.0, 0.439], ["Ga", 0.6667, 0.1667, 0.439], ["Ga", 0.8333, 0.5, 0.439], ["Ga", 0.0, 0.8333, 0.439], ["Ga", 1.0, 0.3333, 0.439], ["N", 0.0, 0.5, 0.4251], ["N", 0.1667, 0.8333, 0.4251], ["N", 0.0, 0.0, 0.4251], ["N", 0.1667, 0.3333, 0.4251], ["N", 0.3333, 0.6667, 0.4251], ["N", 0.3333, 0.1667, 0.4251], ["N", 0.5, 0.5, 0.4251], ["N", 0.6667, 0.8333, 0.4251], ["N", 0.5, 0.0, 0.4251], ["N", 0.6667, 0.3333, 0.4251], ["N", 0.8333, 0.6667, 0.4251], ["N", 0.8333, 0.1667, 0.4251], ["Ga", 0.0, 0.5, 0.3827], ["Ga", 0.1667, 0.8333, 0.3827], ["Ga", 0.0, 0.0, 0.3827], ["Ga", 0.1667, 0.3333, 0.3827], ["Ga", 0.3333, 0.6667, 0.3827], ["Ga", 0.3333, 0.1667, 0.3827], ["Ga", 0.5, 0.5, 0.3827], ["Ga", 0.6667, 0.8333, 0.3827], ["Ga", 0.5, 0.0, 0.3827], ["Ga", 0.6667, 0.3333, 0.3827], ["Ga", 0.8333, 0.6667, 0.3827], ["Ga", 0.8333, 0.1667, 0.3827], ["N", 0.1667, 0.6667, 0.3689], ["N", 0.3333, 1.0, 0.3689], ["N", 0.1667, 0.1667, 0.3689], ["N", 0.3333, 0.5, 0.3689], ["N", 0.5, 0.8333, 0.3689], ["N", 0.5, 0.3333, 0.3689], ["N", 0.6667, 0.6667, 0.3689], ["N", 0.8333, 1.0, 0.3689], ["N", 0.6667, 0.1667, 0.3689], ["N", 0.8333, 0.5, 0.3689], ["N", 0.0, 0.8333, 0.3689], ["N", 1.0, 0.3333, 0.3689], ["H", 0.3333, 1.0, 0.3468], ["H", 0.1667, 0.1667, 0.3468], ["H", 0.3333, 0.5, 0.3468], ["H", 0.5, 0.8333, 0.3468], ["H", 0.6667, 0.6667, 0.3468], ["H", 0.6667, 0.1667, 0.3468], ["H", 0.8333, 0.5, 0.3468], ["H", 0.0, 0.8333, 0.3468], ["H", 1.0, 0.3333, 0.3468], ["Ga", 0.9978, 0.4978, 0.0068], ["Ga", 0.1652, 0.8333, 0.9991], ["Ga", 0.9927, 0.9941, 0.9992], ["Ga", 0.1656, 0.323, 0.9983], ["Ga", 0.3325, 0.665, 0.0014], ["Ga", 0.334, 0.1654, 0.9987], ["Ga", 0.504, 0.4998, 0.9984], ["Ga", 0.6645, 0.8307, 0.9995], ["Ga", 0.4989, 0.9983, 0.0006], ["Ga", 0.6641, 0.3299, 0.0], ["Ga", 0.8353, 0.6701, 0.001], ["Ga", 0.8293, 0.1617, 0.0004], ["N", 0.1648, 0.6661, 0.0142], ["N", 0.331, 0.9984, 0.0137], ["N", 0.1635, 0.1591, 0.0131], ["N", 0.3309, 0.4951, 0.0123], ["N", 0.4979, 0.8311, 0.0143], ["N", 0.4977, 0.3319, 0.0139], ["N", 0.6662, 0.6658, 0.0142], ["N", 0.8309, 0.997, 0.0149], ["N", 0.6648, 0.1645, 0.0142], ["N", 0.8316, 0.4984, 0.0145], ["N", 0.003, 0.8347, 0.0142], ["N", 0.0016, 0.3312, 0.0128], ["Ga", 0.1679, 0.6685, 0.0571], ["Ga", 0.3331, 0.0004, 0.0559], ["Ga", 0.1664, 0.165, 0.0556], ["Ga", 0.3335, 0.4989, 0.0555], ["Ga", 0.5009, 0.8338, 0.0563], ["Ga", 0.4991, 0.3332, 0.0559], ["Ga", 0.6661, 0.6667, 0.0561], ["Ga", 0.8331, 0.999, 0.0564], ["Ga", 0.6663, 0.1663, 0.0563], ["Ga", 0.8314, 0.4998, 0.0571], ["Ga", 0.001, 0.8343, 0.0562], ["Ga", 0.0006, 0.3313, 0.0566], ["N", 0.0, 0.5, 0.0701], ["N", 0.1667, 0.8333, 0.0701], ["N", 0.0, 0.0, 0.0701], ["N", 0.1667, 0.3333, 0.0701], ["N", 0.3333, 0.6667, 0.0701], ["N", 0.3333, 0.1667, 0.0701], ["N", 0.5, 0.5, 0.0701], ["N", 0.6667, 0.8333, 0.0701], ["N", 0.5, 0.0, 0.0701], ["N", 0.6667, 0.3333, 0.0701], ["N", 0.8333, 0.6667, 0.0701], ["N", 0.8333, 0.1667, 0.0701], ["Ga", 0.0, 0.5, 0.1125], ["Ga", 0.1667, 0.8333, 0.1125], ["Ga", 0.0, 0.0, 0.1125], ["Ga", 0.1667, 0.3333, 0.1125], ["Ga", 0.3333, 0.6667, 0.1125], ["Ga", 0.3333, 0.1667, 0.1125], ["Ga", 0.5, 0.5, 0.1125], ["Ga", 0.6667, 0.8333, 0.1125], ["Ga", 0.5, 0.0, 0.1125], ["Ga", 0.6667, 0.3333, 0.1125], ["Ga", 0.8333, 0.6667, 0.1125], ["Ga", 0.8333, 0.1667, 0.1125], ["N", 0.1667, 0.6667, 0.1264], ["N", 0.3333, 1.0, 0.1264], ["N", 0.1667, 0.1667, 0.1264], ["N", 0.3333, 0.5, 0.1264], ["N", 0.5, 0.8333, 0.1264], ["N", 0.5, 0.3333, 0.1264], ["N", 0.6667, 0.6667, 0.1264], ["N", 0.8333, 1.0, 0.1264], ["N", 0.6667, 0.1667, 0.1264], ["N", 0.8333, 0.5, 0.1264], ["N", 0.0, 0.8333, 0.1264], ["N", 1.0, 0.3333, 0.1264], ["Ga", 0.1667, 0.6667, 0.1688], ["Ga", 0.3333, 1.0, 0.1688], ["Ga", 0.1667, 0.1667, 0.1688], ["Ga", 0.3333, 0.5, 0.1688], ["Ga", 0.5, 0.8333, 0.1688], ["Ga", 0.5, 0.3333, 0.1688], ["Ga", 0.6667, 0.6667, 0.1688], ["Ga", 0.8333, 1.0, 0.1688], ["Ga", 0.6667, 0.1667, 0.1688], ["Ga", 0.8333, 0.5, 0.1688], ["Ga", 0.0, 0.8333, 0.1688], ["Ga", 1.0, 0.3333, 0.1688], ["N", 0.0, 0.5, 0.1826], ["N", 0.1667, 0.8333, 0.1826], ["N", 0.0, 0.0, 0.1826], ["N", 0.1667, 0.3333, 0.1826], ["N", 0.3333, 0.6667, 0.1826], ["N", 0.3333, 0.1667, 0.1826], ["N", 0.5, 0.5, 0.1826], ["N", 0.6667, 0.8333, 0.1826], ["N", 0.5, 0.0, 0.1826], ["N", 0.6667, 0.3333, 0.1826], ["N", 0.8333, 0.6667, 0.1826], ["N", 0.8333, 0.1667, 0.1826], ["Ga", 0.0, 0.5, 0.225], ["Ga", 0.1667, 0.8333, 0.225], ["Ga", 0.0, 0.0, 0.225], ["Ga", 0.1667, 0.3333, 0.225], ["Ga", 0.3333, 0.6667, 0.225], ["Ga", 0.3333, 0.1667, 0.225], ["Ga", 0.5, 0.5, 0.225], ["Ga", 0.6667, 0.8333, 0.225], ["Ga", 0.5, 0.0, 0.225], ["Ga", 0.6667, 0.3333, 0.225], ["Ga", 0.8333, 0.6667, 0.225], ["Ga", 0.8333, 0.1667, 0.225], ["N", 0.1667, 0.6667, 0.2389], ["N", 0.3333, 1.0, 0.2389], ["N", 0.1667, 0.1667, 0.2389], ["N", 0.3333, 0.5, 0.2389], ["N", 0.5, 0.8333, 0.2389], ["N", 0.5, 0.3333, 0.2389], ["N", 0.6667, 0.6667, 0.2389], ["N", 0.8333, 1.0, 0.2389], ["N", 0.6667, 0.1667, 0.2389], ["N", 0.8333, 0.5, 0.2389], ["N", 0.0, 0.8333, 0.2389], ["N", 1.0, 0.3333, 0.2389], ["H", 0.3333, 1.0, 0.261], ["H", 0.1667, 0.1667, 0.261], ["H", 0.3333, 0.5, 0.261], ["H", 0.5, 0.8333, 0.261], ["H", 0.6667, 0.6667, 0.261], ["H", 0.6667, 0.1667, 0.261], ["H", 0.8333, 0.5, 0.261], ["H", 0.0, 0.8333, 0.261], ["H", 1.0, 0.3333, 0.261], ["Sc", 0.8741, 0.3478, 0.8257], ["Ge", 0.4956, 0.8022, 0.7837], ["Ge", 0.2494, 0.5514, 0.8247], ["O", 0.3454, 0.1705, 0.9581], ["O", 0.3173, 0.3426, 0.9111], ["Ge", 0.1857, 0.6801, 0.6693], ["Sc", 0.4188, 0.4763, 0.8751], ["O", 0.6561, 0.1657, 0.9001], ["Ge", 0.0807, 0.6796, 0.7327], ["O", 0.1325, 0.0419, 0.9156], ["O", 0.4614, 0.4547, 0.6467], ["O", 0.3459, 0.6382, 0.7935], ["O", 0.3814, 0.0086, 0.7435], ["O", 0.2272, 0.1486, 0.748], ["Sc", 0.7765, 0.9915, 0.8345], ["O", 0.1732, 0.8195, 0.9583], ["O", 0.7972, 0.4406, 0.8009], ["O", 0.4404, 0.633, 0.7], ["O", 0.4967, 0.6881, 0.7514], ["O", 0.2373, 0.4088, 0.7387], ["O", 0.4704, 0.9896, 0.9608], ["Sc", 0.3474, 0.5055, 0.9396], ["O", 0.3009, 0.7008, 0.8481], ["O", 0.8579, 0.1679, 0.8576], ["O", 0.8537, 0.2186, 0.6464], ["O", 0.0722, 0.4577, 0.8181], ["O", 0.3699, 0.1763, 0.648], ["O", 0.519, 0.5196, 0.9587], ["O", 0.3764, 0.8503, 0.9106], ["O", 0.2023, 0.0015, 0.6973], ["O", 0.8269, 0.4072, 0.8656], ["Ge", 0.8146, 0.824, 0.6658], ["Sc", 0.3186, 0.4861, 0.6688], ["O", 0.6162, 0.4694, 0.6945], ["Sc", 0.6844, 0.1951, 0.6703], ["O", 0.8575, 0.3667, 0.6875], ["Sc", 0.9832, 0.789, 0.9286], ["Ge", 0.3338, 0.5919, 0.7337], ["O", 0.0186, 0.5323, 0.6448], ["Ge", 0.4761, 0.9965, 0.8362], ["O", 0.0368, 0.1414, 0.7076], ["Sc", 0.6131, 0.3092, 0.8709], ["O", 0.4456, 0.9174, 0.8021], ["O", 0.9602, 0.9601, 0.6488], ["O", 0.5851, 0.9396, 0.8529], ["Ge", 0.7213, 0.1162, 0.7682], ["O", 0.0459, 0.6703, 0.6946], ["Ge", 0.7189, 0.6825, 0.8719], ["O", 0.765, 0.9331, 0.6922], ["O", 0.3103, 0.4517, 0.8413], ["O", 0.7866, 0.7048, 0.9072], ["Ge", 0.2063, 0.2523, 0.7218], ["O", 0.8734, 0.7318, 0.792], ["O", 0.504, 0.1889, 0.6939], ["Ge", 0.3334, 0.8293, 0.946], ["Ge", 0.8687, 0.0243, 0.7225], ["Ge", 0.8151, 0.1699, 0.8945], ["O", 0.9087, 0.5654, 0.9223], ["Ge", 0.5375, 0.1119, 0.7262], ["O", 0.3235, 0.6732, 0.961], ["Ge", 0.2352, 0.2, 0.9345], ["O", 0.667, 0.8522, 0.9602], ["O", 0.9469, 0.3279, 0.9095], ["O", 0.1025, 0.8356, 0.7484], ["O", 0.8545, 0.6826, 0.9624], ["O", 0.3739, 0.5927, 0.9032], ["Ge", 0.487, 0.3322, 0.6714], ["Ge", 0.2295, 0.0166, 0.8835], ["Ge", 0.8133, 0.5602, 0.7757], ["O", 0.8103, 0.7242, 0.6969], ["O", 0.862, 0.1457, 0.7453], ["Sc", 0.5298, 0.8539, 0.6784], ["O", 0.335, 0.8207, 0.6887], ["Sc", 0.0124, 0.8855, 0.8301], ["O", 0.5958, 0.3705, 0.9106], ["O", 0.6534, 0.3484, 0.6493], ["O", 0.3282, 0.6628, 0.647], ["Sc", 0.8201, 0.5471, 0.6795], ["O", 0.1889, 0.8197, 0.6459], ["O", 0.6756, 0.556, 0.7561], ["O", 0.7758, 0.1471, 0.8038], ["O", 0.9621, 0.9772, 0.9591], ["O", 0.6209, 0.5015, 0.8614], ["O", 0.8354, 0.1522, 0.9615], ["O", 0.661, 0.2222, 0.7514], ["O", 0.8117, 0.0196, 0.9095], ["Sc", 0.4506, 0.7746, 0.8809], ["O", 0.6109, 0.0403, 0.7024], ["Sc", 0.6385, 0.6369, 0.7233], ["O", 0.5925, 0.9465, 0.7577], ["Ge", 0.9432, 0.4751, 0.8959], ["O", 0.1518, 0.5074, 0.6869], ["O", 0.9224, 0.5567, 0.7474], ["Ge", 0.8119, 0.847, 0.7827], ["O", 0.3946, 0.1396, 0.8961], ["O", 0.1883, 0.3076, 0.9584], ["O", 0.3188, 0.9277, 0.8579], ["O", 0.0525, 0.7328, 0.8359], ["O", 0.5276, 0.0058, 0.6484], ["Ge", 0.2231, 0.9975, 0.734], ["Ge", 0.9975, 0.3789, 0.6648], ["O", 0.6523, 0.7997, 0.6483], ["Sc", 0.328, 0.9935, 0.6699], ["O", 0.5509, 0.1756, 0.8377], ["Ge", 0.8181, 0.9979, 0.947], ["O", 0.6559, 0.8226, 0.8003], ["O", 0.1087, 0.5847, 0.8824], ["O", 0.1326, 0.3464, 0.6474], ["O", 0.1504, 0.0405, 0.8534], ["O", 0.2282, 0.6646, 0.7407], ["O", 0.5678, 0.6939, 0.8693], ["O", 0.3281, 0.3234, 0.6926], ["O", 0.6622, 0.3366, 0.9612], ["O", 0.8155, 0.8683, 0.7447], ["Ge", 0.1663, 0.7421, 0.8624], ["O", 0.8224, 0.6709, 0.6463], ["Sc", 0.5323, 0.1851, 0.9309], ["Sc", 0.7017, 0.5182, 0.938], ["O", 0.1225, 0.8306, 0.8928], ["O", 0.8321, 0.8306, 0.8511], ["O", 0.9276, 0.9876, 0.804]]}, "structure_after_r2scan": {"lattice_angstrom": [[9.567, 5.524, 0.0], [-9.567, 5.524, 0.0], [0.0, 0.0, 46.166]], "sites_fractional": [["Ga", 0.0013, 0.5046, 0.6046], ["Ga", 0.1659, 0.8304, 0.6066], ["Ga", 0.9937, 0.9938, 0.6103], ["Ga", 0.1597, 0.3317, 0.6078], ["Ga", 0.3315, 0.6663, 0.6067], ["Ga", 0.3364, 0.1703, 0.6084], ["Ga", 0.498, 0.4966, 0.6074], ["Ga", 0.6635, 0.8293, 0.6083], ["Ga", 0.5029, 0.0001, 0.6083], ["Ga", 0.6639, 0.3361, 0.6082], ["Ga", 0.8321, 0.6669, 0.6068], ["Ga", 0.8359, 0.1711, 0.6071], ["N", 0.1684, 0.6678, 0.592], ["N", 0.3347, 0.0012, 0.5947], ["N", 0.1632, 0.1637, 0.5962], ["N", 0.3306, 0.4975, 0.5941], ["N", 0.5, 0.8329, 0.594], ["N", 0.4996, 0.3333, 0.5929], ["N", 0.6633, 0.6643, 0.5935], ["N", 0.8303, 0.9999, 0.5948], ["N", 0.6667, 0.1696, 0.5944], ["N", 0.831, 0.4997, 0.5936], ["N", 0.0005, 0.8333, 0.5937], ["N", 0.9992, 0.3359, 0.5923], ["Ga", 0.1674, 0.6672, 0.5505], ["Ga", 0.334, 0.0005, 0.5521], ["Ga", 0.1659, 0.1658, 0.5527], ["Ga", 0.333, 0.4995, 0.5518], ["Ga", 0.5004, 0.8336, 0.5517], ["Ga", 0.5001, 0.3334, 0.5513], ["Ga", 0.6659, 0.6663, 0.5515], ["Ga", 0.833, 0.9998, 0.5522], ["Ga", 0.6666, 0.1673, 0.5519], ["Ga", 0.8323, 0.4997, 0.5513], ["Ga", 0.0003, 0.8338, 0.5517], ["Ga", 0.0001, 0.3335, 0.5508], ["N", 0.0, 0.5, 0.5376], ["N", 0.1667, 0.8333, 0.5376], ["N", 0.0, 0.0, 0.5376], ["N", 0.1667, 0.3333, 0.5376], ["N", 0.3333, 0.6667, 0.5376], ["N", 0.3333, 0.1667, 0.5376], ["N", 0.5, 0.5, 0.5376], ["N", 0.6667, 0.8333, 0.5376], ["N", 0.5, 0.0, 0.5376], ["N", 0.6667, 0.3333, 0.5376], ["N", 0.8333, 0.6667, 0.5376], ["N", 0.8333, 0.1667, 0.5376], ["Ga", 0.0, 0.5, 0.4952], ["Ga", 0.1667, 0.8333, 0.4952], ["Ga", 0.0, 0.0, 0.4952], ["Ga", 0.1667, 0.3333, 0.4952], ["Ga", 0.3333, 0.6667, 0.4952], ["Ga", 0.3333, 0.1667, 0.4952], ["Ga", 0.5, 0.5, 0.4952], ["Ga", 0.6667, 0.8333, 0.4952], ["Ga", 0.5, 0.0, 0.4952], ["Ga", 0.6667, 0.3333, 0.4952], ["Ga", 0.8333, 0.6667, 0.4952], ["Ga", 0.8333, 0.1667, 0.4952], ["N", 0.1667, 0.6667, 0.4814], ["N", 0.3333, 1.0, 0.4814], ["N", 0.1667, 0.1667, 0.4814], ["N", 0.3333, 0.5, 0.4814], ["N", 0.5, 0.8333, 0.4814], ["N", 0.5, 0.3333, 0.4814], ["N", 0.6667, 0.6667, 0.4814], ["N", 0.8333, 1.0, 0.4814], ["N", 0.6667, 0.1667, 0.4814], ["N", 0.8333, 0.5, 0.4814], ["N", 0.0, 0.8333, 0.4814], ["N", 1.0, 0.3333, 0.4814], ["Ga", 0.1667, 0.6667, 0.439], ["Ga", 0.3333, 1.0, 0.439], ["Ga", 0.1667, 0.1667, 0.439], ["Ga", 0.3333, 0.5, 0.439], ["Ga", 0.5, 0.8333, 0.439], ["Ga", 0.5, 0.3333, 0.439], ["Ga", 0.6667, 0.6667, 0.439], ["Ga", 0.8333, 1.0, 0.439], ["Ga", 0.6667, 0.1667, 0.439], ["Ga", 0.8333, 0.5, 0.439], ["Ga", 0.0, 0.8333, 0.439], ["Ga", 1.0, 0.3333, 0.439], ["N", 0.0, 0.5, 0.4251], ["N", 0.1667, 0.8333, 0.4251], ["N", 0.0, 0.0, 0.4251], ["N", 0.1667, 0.3333, 0.4251], ["N", 0.3333, 0.6667, 0.4251], ["N", 0.3333, 0.1667, 0.4251], ["N", 0.5, 0.5, 0.4251], ["N", 0.6667, 0.8333, 0.4251], ["N", 0.5, 0.0, 0.4251], ["N", 0.6667, 0.3333, 0.4251], ["N", 0.8333, 0.6667, 0.4251], ["N", 0.8333, 0.1667, 0.4251], ["Ga", 0.0, 0.5, 0.3827], ["Ga", 0.1667, 0.8333, 0.3827], ["Ga", 0.0, 0.0, 0.3827], ["Ga", 0.1667, 0.3333, 0.3827], ["Ga", 0.3333, 0.6667, 0.3827], ["Ga", 0.3333, 0.1667, 0.3827], ["Ga", 0.5, 0.5, 0.3827], ["Ga", 0.6667, 0.8333, 0.3827], ["Ga", 0.5, 0.0, 0.3827], ["Ga", 0.6667, 0.3333, 0.3827], ["Ga", 0.8333, 0.6667, 0.3827], ["Ga", 0.8333, 0.1667, 0.3827], ["N", 0.1667, 0.6667, 0.3689], ["N", 0.3333, 1.0, 0.3689], ["N", 0.1667, 0.1667, 0.3689], ["N", 0.3333, 0.5, 0.3689], ["N", 0.5, 0.8333, 0.3689], ["N", 0.5, 0.3333, 0.3689], ["N", 0.6667, 0.6667, 0.3689], ["N", 0.8333, 1.0, 0.3689], ["N", 0.6667, 0.1667, 0.3689], ["N", 0.8333, 0.5, 0.3689], ["N", 0.0, 0.8333, 0.3689], ["N", 1.0, 0.3333, 0.3689], ["H", 0.3333, 1.0, 0.3468], ["H", 0.1667, 0.1667, 0.3468], ["H", 0.3333, 0.5, 0.3468], ["H", 0.5, 0.8333, 0.3468], ["H", 0.6667, 0.6667, 0.3468], ["H", 0.6667, 0.1667, 0.3468], ["H", 0.8333, 0.5, 0.3468], ["H", 0.0, 0.8333, 0.3468], ["H", 1.0, 0.3333, 0.3468], ["Ga", 0.9997, 0.4997, 0.0063], ["Ga", 0.1676, 0.8352, 0.9988], ["Ga", 0.996, 0.9977, 0.9995], ["Ga", 0.1682, 0.3254, 0.9984], ["Ga", 0.335, 0.667, 0.0014], ["Ga", 0.3361, 0.1675, 0.9987], ["Ga", 0.5069, 0.5021, 0.9986], ["Ga", 0.6676, 0.8335, 0.9994], ["Ga", 0.5013, 0.0008, 0.0004], ["Ga", 0.6661, 0.3324, 1.0], ["Ga", 0.838, 0.6726, 0.0006], ["Ga", 0.8312, 0.1641, 0.0004], ["N", 0.167, 0.6679, 0.014], ["N", 0.3332, 0.0002, 0.0136], ["N", 0.1667, 0.1622, 0.0134], ["N", 0.3336, 0.4977, 0.0125], ["N", 0.5007, 0.8335, 0.0142], ["N", 0.4997, 0.3338, 0.0139], ["N", 0.6691, 0.6685, 0.0141], ["N", 0.8331, 0.9995, 0.0151], ["N", 0.6667, 0.1668, 0.0142], ["N", 0.8337, 0.5007, 0.0144], ["N", 0.0057, 0.8371, 0.014], ["N", 0.0037, 0.3332, 0.0129], ["Ga", 0.1681, 0.6688, 0.0568], ["Ga", 0.3332, 0.0006, 0.0557], ["Ga", 0.1668, 0.1653, 0.0556], ["Ga", 0.3338, 0.4991, 0.0554], ["Ga", 0.5013, 0.8342, 0.0562], ["Ga", 0.4993, 0.3334, 0.0558], ["Ga", 0.6665, 0.6671, 0.0559], ["Ga", 0.8332, 0.9992, 0.0564], ["Ga", 0.6663, 0.1665, 0.0561], ["Ga", 0.8316, 0.5001, 0.0568], ["Ga", 0.0013, 0.8346, 0.056], ["Ga", 0.0008, 0.3315, 0.0564], ["N", 0.0, 0.5, 0.0701], ["N", 0.1667, 0.8333, 0.0701], ["N", 0.0, 0.0, 0.0701], ["N", 0.1667, 0.3333, 0.0701], ["N", 0.3333, 0.6667, 0.0701], ["N", 0.3333, 0.1667, 0.0701], ["N", 0.5, 0.5, 0.0701], ["N", 0.6667, 0.8333, 0.0701], ["N", 0.5, 0.0, 0.0701], ["N", 0.6667, 0.3333, 0.0701], ["N", 0.8333, 0.6667, 0.0701], ["N", 0.8333, 0.1667, 0.0701], ["Ga", 0.0, 0.5, 0.1125], ["Ga", 0.1667, 0.8333, 0.1125], ["Ga", 0.0, 0.0, 0.1125], ["Ga", 0.1667, 0.3333, 0.1125], ["Ga", 0.3333, 0.6667, 0.1125], ["Ga", 0.3333, 0.1667, 0.1125], ["Ga", 0.5, 0.5, 0.1125], ["Ga", 0.6667, 0.8333, 0.1125], ["Ga", 0.5, 0.0, 0.1125], ["Ga", 0.6667, 0.3333, 0.1125], ["Ga", 0.8333, 0.6667, 0.1125], ["Ga", 0.8333, 0.1667, 0.1125], ["N", 0.1667, 0.6667, 0.1264], ["N", 0.3333, 1.0, 0.1264], ["N", 0.1667, 0.1667, 0.1264], ["N", 0.3333, 0.5, 0.1264], ["N", 0.5, 0.8333, 0.1264], ["N", 0.5, 0.3333, 0.1264], ["N", 0.6667, 0.6667, 0.1264], ["N", 0.8333, 1.0, 0.1264], ["N", 0.6667, 0.1667, 0.1264], ["N", 0.8333, 0.5, 0.1264], ["N", 0.0, 0.8333, 0.1264], ["N", 1.0, 0.3333, 0.1264], ["Ga", 0.1667, 0.6667, 0.1688], ["Ga", 0.3333, 1.0, 0.1688], ["Ga", 0.1667, 0.1667, 0.1688], ["Ga", 0.3333, 0.5, 0.1688], ["Ga", 0.5, 0.8333, 0.1688], ["Ga", 0.5, 0.3333, 0.1688], ["Ga", 0.6667, 0.6667, 0.1688], ["Ga", 0.8333, 1.0, 0.1688], ["Ga", 0.6667, 0.1667, 0.1688], ["Ga", 0.8333, 0.5, 0.1688], ["Ga", 0.0, 0.8333, 0.1688], ["Ga", 1.0, 0.3333, 0.1688], ["N", 0.0, 0.5, 0.1826], ["N", 0.1667, 0.8333, 0.1826], ["N", 0.0, 0.0, 0.1826], ["N", 0.1667, 0.3333, 0.1826], ["N", 0.3333, 0.6667, 0.1826], ["N", 0.3333, 0.1667, 0.1826], ["N", 0.5, 0.5, 0.1826], ["N", 0.6667, 0.8333, 0.1826], ["N", 0.5, 0.0, 0.1826], ["N", 0.6667, 0.3333, 0.1826], ["N", 0.8333, 0.6667, 0.1826], ["N", 0.8333, 0.1667, 0.1826], ["Ga", 0.0, 0.5, 0.225], ["Ga", 0.1667, 0.8333, 0.225], ["Ga", 0.0, 0.0, 0.225], ["Ga", 0.1667, 0.3333, 0.225], ["Ga", 0.3333, 0.6667, 0.225], ["Ga", 0.3333, 0.1667, 0.225], ["Ga", 0.5, 0.5, 0.225], ["Ga", 0.6667, 0.8333, 0.225], ["Ga", 0.5, 0.0, 0.225], ["Ga", 0.6667, 0.3333, 0.225], ["Ga", 0.8333, 0.6667, 0.225], ["Ga", 0.8333, 0.1667, 0.225], ["N", 0.1667, 0.6667, 0.2389], ["N", 0.3333, 1.0, 0.2389], ["N", 0.1667, 0.1667, 0.2389], ["N", 0.3333, 0.5, 0.2389], ["N", 0.5, 0.8333, 0.2389], ["N", 0.5, 0.3333, 0.2389], ["N", 0.6667, 0.6667, 0.2389], ["N", 0.8333, 1.0, 0.2389], ["N", 0.6667, 0.1667, 0.2389], ["N", 0.8333, 0.5, 0.2389], ["N", 0.0, 0.8333, 0.2389], ["N", 1.0, 0.3333, 0.2389], ["H", 0.3333, 1.0, 0.261], ["H", 0.1667, 0.1667, 0.261], ["H", 0.3333, 0.5, 0.261], ["H", 0.5, 0.8333, 0.261], ["H", 0.6667, 0.6667, 0.261], ["H", 0.6667, 0.1667, 0.261], ["H", 0.8333, 0.5, 0.261], ["H", 0.0, 0.8333, 0.261], ["H", 1.0, 0.3333, 0.261], ["Sc", 0.8784, 0.3402, 0.8264], ["Ge", 0.5031, 0.7957, 0.7847], ["Ge", 0.2565, 0.5488, 0.8257], ["O", 0.348, 0.1724, 0.9583], ["O", 0.3233, 0.3448, 0.9116], ["Ge", 0.1861, 0.6799, 0.6695], ["Sc", 0.4309, 0.4772, 0.8758], ["O", 0.6693, 0.1758, 0.9009], ["Ge", 0.0878, 0.6774, 0.7333], ["O", 0.1401, 0.0467, 0.9152], ["O", 0.461, 0.4546, 0.6466], ["O", 0.3495, 0.6348, 0.7939], ["O", 0.3843, 0.0052, 0.7432], ["O", 0.2339, 0.1479, 0.7478], ["Sc", 0.7878, 0.9909, 0.835], ["O", 0.1782, 0.8199, 0.958], ["O", 0.8001, 0.4325, 0.8018], ["O", 0.4409, 0.6344, 0.6999], ["O", 0.5018, 0.6744, 0.7523], ["O", 0.2381, 0.4059, 0.7377], ["O", 0.4748, 0.9924, 0.9607], ["Sc", 0.3522, 0.5079, 0.9396], ["O", 0.3126, 0.7008, 0.8485], ["O", 0.8663, 0.1692, 0.8579], ["O", 0.8535, 0.2198, 0.6462], ["O", 0.0785, 0.4517, 0.8204], ["O", 0.3727, 0.1758, 0.6478], ["O", 0.5239, 0.5213, 0.959], ["O", 0.3836, 0.8505, 0.9105], ["O", 0.205, 0.9996, 0.6974], ["O", 0.8405, 0.4111, 0.8661], ["Ge", 0.8142, 0.8227, 0.6663], ["Sc", 0.3185, 0.4854, 0.6692], ["O", 0.6172, 0.4696, 0.6942], ["Sc", 0.6843, 0.1944, 0.6704], ["O", 0.8567, 0.3661, 0.6876], ["Sc", 0.991, 0.7789, 0.9276], ["Ge", 0.3397, 0.5894, 0.7341], ["O", 0.0171, 0.5315, 0.6449], ["Ge", 0.4921, 0.9989, 0.8369], ["O", 0.0377, 0.1341, 0.7083], ["Sc", 0.6261, 0.3135, 0.871], ["O", 0.4626, 0.9178, 0.8031], ["O", 0.9579, 0.9601, 0.6489], ["O", 0.5984, 0.9398, 0.854], ["Ge", 0.7208, 0.1051, 0.7688], ["O", 0.0482, 0.6687, 0.6954], ["Ge", 0.7307, 0.6824, 0.8713], ["O", 0.7644, 0.9264, 0.6935], ["O", 0.3232, 0.4539, 0.8419], ["O", 0.7976, 0.7024, 0.9067], ["Ge", 0.2079, 0.2481, 0.7216], ["O", 0.879, 0.7248, 0.7932], ["O", 0.5068, 0.1899, 0.6942], ["Ge", 0.3394, 0.8315, 0.9458], ["Ge", 0.8709, 0.0169, 0.7235], ["Ge", 0.8251, 0.1744, 0.8946], ["O", 0.9185, 0.5634, 0.923], ["Ge", 0.5402, 0.1124, 0.7263], ["O", 0.3291, 0.6752, 0.961], ["Ge", 0.2368, 0.2024, 0.9348], ["O", 0.6757, 0.854, 0.9601], ["O", 0.9621, 0.3309, 0.9093], ["O", 0.1059, 0.8329, 0.7485], ["O", 0.8607, 0.6859, 0.9622], ["O", 0.3831, 0.5938, 0.9032], ["Ge", 0.488, 0.3325, 0.6714], ["Ge", 0.238, 0.0219, 0.8838], ["Ge", 0.8231, 0.5547, 0.7767], ["O", 0.8144, 0.7227, 0.6969], ["O", 0.8623, 0.1378, 0.7459], ["Sc", 0.5305, 0.8518, 0.679], ["O", 0.3364, 0.8207, 0.6885], ["Sc", 0.0255, 0.8873, 0.8301], ["O", 0.6001, 0.376, 0.9103], ["O", 0.6538, 0.348, 0.6491], ["O", 0.327, 0.6619, 0.6469], ["Sc", 0.8207, 0.5472, 0.6793], ["O", 0.1881, 0.819, 0.646], ["O", 0.6905, 0.5523, 0.7554], ["O", 0.7803, 0.1379, 0.8041], ["O", 0.9724, 0.9917, 0.9597], ["O", 0.634, 0.5034, 0.8604], ["O", 0.8325, 0.1536, 0.9615], ["O", 0.6613, 0.2132, 0.7527], ["O", 0.8191, 0.0232, 0.9096], ["Sc", 0.4622, 0.7759, 0.8812], ["O", 0.6121, 0.0395, 0.7024], ["Sc", 0.6455, 0.6356, 0.7246], ["O", 0.5971, 0.9339, 0.7579], ["Ge", 0.9577, 0.4785, 0.896], ["O", 0.1517, 0.5067, 0.6868], ["O", 0.9391, 0.5508, 0.7502], ["Ge", 0.8183, 0.8401, 0.7837], ["O", 0.4048, 0.1428, 0.8956], ["O", 0.1927, 0.3116, 0.9588], ["O", 0.3338, 0.9318, 0.8578], ["O", 0.0684, 0.7369, 0.8356], ["O", 0.5282, 0.006, 0.6484], ["Ge", 0.2259, 0.9948, 0.7341], ["Ge", 0.9972, 0.379, 0.6651], ["O", 0.6521, 0.8006, 0.6486], ["Sc", 0.3304, 0.9931, 0.6698], ["O", 0.5749, 0.1788, 0.8381], ["Ge", 0.8248, 0.0031, 0.9472], ["O", 0.6622, 0.8136, 0.8014], ["O", 0.1233, 0.5936, 0.8837], ["O", 0.1325, 0.3473, 0.6473], ["O", 0.1619, 0.0443, 0.853], ["O", 0.239, 0.6677, 0.7406], ["O", 0.5803, 0.6947, 0.8705], ["O", 0.328, 0.3207, 0.692], ["O", 0.6651, 0.3405, 0.9612], ["O", 0.8212, 0.8614, 0.7456], ["Ge", 0.1821, 0.7482, 0.8624], ["O", 0.8204, 0.6704, 0.6461], ["Sc", 0.5384, 0.1906, 0.9308], ["Sc", 0.7053, 0.5217, 0.9381], ["O", 0.1332, 0.8354, 0.8924], ["O", 0.8447, 0.8326, 0.8514], ["O", 0.9362, 0.9842, 0.8039]]}, "definitions": "The barrier for holes is the channel's valence edge less the insulator's, and that for electrons is the insulator's conduction edge less the channel's. By our own rule, the glass's valence edge passes over one filled level for every 20 anions, which in oxides usually puts it 0.2 to 0.7 eV under the highest, and with nitrogen can put it further. Its conduction edge passes over up to as many empty levels that are spread over fewer than ten atoms.", "run_times": ["r²SCAN and HSE06 on the channel's crystal (4 atoms): 11 s on 16 vCPUs (Intel Xeon).", "melt, quench and vibrations of the glass with PET-MAD, 6 runs (112 atoms): 1,187 to 1,273 s each on 4 vCPUs (Intel Xeon).", "r²SCAN relaxation of the glass in the DFT code, 6 runs (112 atoms): 120 to 561 s each on 16 vCPUs (AMD EPYC).", "levels of the glass in the DFT code, once with HSE06 and twice with dielectric-dependent PBE0, 6 runs (112 atoms): 342 to 912 s each on 16 vCPUs (AMD EPYC, Intel Xeon).", "melt and quench of the insulator on the channel with PET-MAD, 10 runs (289 atoms): 806 to 1,917 s each on 16 vCPUs (AMD EPYC, Intel Xeon).", "r²SCAN relaxation of the stack in the DFT code, 10 runs (379 atoms): 399 to 1,621 s each on 16 vCPUs (AMD EPYC, Intel Xeon)."]}